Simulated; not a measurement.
{"material": "amorphous SiO₂/largely crystalline HfO₂ with an oxide layer of 75% Lu and 25% Gd", "family": "dipole layers between amorphous silica and largely crystalline hafnia", "design": {"dopant": "Lu", "codopant": "Gd", "share": 25}, "added_cations_1e14_per_cm2": {"Gd": 1.81, "Lu": 5.44}, "method": "Learned potentials made this structure. NEP89 quenched the two films, and PET-MAD relaxed them, and then, with every mass set to 25 u, melted the middle of the stack at 5000 K, held it at 3200 K for 4.5 ps, cooled it to 1400 K in 9 ps and then to 100 K, and relaxed it. r²SCAN in VASP at 420 eV (PAW, Γ point, dipole correction) then relaxed it for up to 12 steps, towards 0.12 eV/Å. Atoms tagged 0 stayed where the potentials put them, and those tagged 2 moved as one body. A threshold shift is the vacuum step of a blank, which is the same stack with a layer of HfO₂, less this stack's. The learned potential is poor for open 4f shells, so it melted Y in place of Gd, and only the DFT relaxation tells the two apart. There Gd is trivalent, with its 4f electrons held in the core, so their levels are left out of the gap. Our DFT code has no PAW file of Eu, Gd or Yb with 4f in the core, so VASP calculated these cells. The undoped ones are our DFT code's.", "check_against_measurements": "This method missed its check: for six elements, differences between mean shifts were 0.32 V off, where 0.25 was allowed and predicting no change gives 0.44. That supports a large change's direction, and not its size. The other quantities are unchecked. Measured with Gd alone, in other stacks: about −0.35 V from a cap of unknown dose, though +0.11 V without the gate's silicon overlayer (Caraveo-Frescas et al., Applied Physics Letters, 2012). No measured shift was compared for Lu.", "limits": "There is no silicon channel, gate metal or fixed charge, and the layer was put at the interface by hand. The potentials have no explicit long-range electrostatics. PET-MAD's energies favour large dipoles more than r²SCAN's do, so it probably exaggerates differences between layers. The slab's free faces can set its gap. The melt's height is fixed by an assumed volume for each oxide, which the added thickness mostly repeats.", "note": "This is one small glass. Its step scatters from glass to glass by 0.6 to 1.2 V, depending on the layer, so only the mean of many is a prediction. A state's shares are of its weight inside VASP's PAW spheres, and another division would give other shares.", "zero_of_the_shifts": "The blank only adds HfO₂ to HfO₂, which should shift nothing, yet its vacuum step lies 0.26 ± 0.05 V from that of the stack with no layer, for an unknown cause. So the zero of these shifts is unsure by about that much, and those from the blank were mostly more negative than the measured ones.", "threshold_shift_of_all_cells_V": {"mean": -0.373, "standard_error": 0.072, "cells": 128, "mean_from_the_stack_with_no_layer": -0.108}, "r2SCAN": {"vacuum_step_hafnia_less_silica_eV": -2.31, "slab_gap_eV": 3.674, "highest_filled_state_shares": {"Si": 0.01, "O": 0.95, "Hf": 0.0, "Lu": 0.03, "Gd": 0.0}, "lowest_empty_state_shares": {"Si": 0.0, "O": 0.14, "Hf": 0.85, "Lu": 0.0, "Gd": 0.01}, "threshold_shift_V": 1.069, "largest_force_left_eV_per_angstrom": 0.214, "dopants": {"Gd": {"effective_coordination_number": 5.17, "oxygen_bond_angstrom": 2.276, "share_of_its_oxygens_on_Si": 0.45, "share_of_its_oxygens_on_Hf": 0.64}, "Lu": {"effective_coordination_number": 4.76, "oxygen_bond_angstrom": 2.158, "share_of_its_oxygens_on_Si": 0.83, "share_of_its_oxygens_on_Hf": 0.35}}, "Si_O_Si_bridges": 35, "oxygens_on_one_Si": 26, "O_O_bonds": 0}, "structure_from_the_learned_potentials": {"cell_angstrom": [10.5, 10.5, 29.0], "elements": "Si Si O O O O Si Si O Si Si Si O O Si O O O O O Si Si Si O Si Si O O Si Si O Si O O O O O Si Si O O O O O O O O O O O Si O Si O O O Si O O O Si O O O O O O O O Si Si O O O O O Hf Hf Hf O O O Hf O O O O O Hf O Hf O Hf O O O O Hf O O Hf O Hf Hf Hf O O Hf Hf O Hf O O O O O Hf O O O O O Hf Hf Hf O Hf O Hf O O O O O O Hf O O O O O Hf O Hf O O O O O O O O Lu Lu O O O Gd Gd Lu Lu Lu O Lu", "tags": "11101110100010000010101010011111000100001110011001001010010111100110010111211111121212222121212112221222111211222212111221212112221111222222112111111111111111111111", "positions_angstrom": [[0.151, 0.242, 10.89], [8.123, 1.032, 9.1], [1.79, 5.695, 9.396], [2.651, 1.291, 7.131], [10.453, 9.386, 11.741], [2.874, 5.863, 13.269], [3.844, 0.496, 12.095], [8.625, 1.405, 6.021], [0.182, 4.572, 15.372], [2.862, 2.906, 7.061], [1.826, 6.92, 8.414], [10.411, 3.842, 5.972], [2.977, 0.405, 13.544], [6.499, 3.457, 7.294], [7.624, 4.631, 7.339], [4.256, 3.054, 6.14], [7.015, 5.874, 6.515], [8.949, 10.359, 5.599], [5.406, 0.139, 12.415], [7.37, 8.236, 5.473], [0.804, 2.365, 13.212], [3.783, 0.12, 7.168], [2.766, 4.49, 9.792], [3.461, 9.398, 6.137], [3.206, 7.184, 14.169], [7.291, 8.768, 8.679], [8.755, 1.414, 7.664], [7.845, 8.611, 16.125], [9.73, 4.35, 16.6], [7.921, 3.855, 10.15], [8.024, 4.329, 19.033], [5.16, 1.116, 16.932], [2.096, 7.242, 5.268], [6.136, 8.044, 7.789], [7.091, 1.838, 5.535], [2.209, 3.052, 13.566], [9.135, 4.276, 6.884], [0.604, 6.722, 5.755], [6.324, 7.329, 6.326], [3.176, 3.6, 8.52], [0.665, 1.386, 11.935], [9.256, 0.615, 10.17], [7.39, 2.329, 9.748], [7.843, 4.937, 8.902], [9.776, 2.42, 5.389], [7.687, 8.094, 10.091], [1.784, 8.262, 9.335], [1.421, 3.504, 6.554], [3.222, 7.095, 7.591], [10.396, 3.685, 12.815], [3.409, 7.758, 6.113], [8.639, 8.682, 7.72], [8.774, 8.431, 14.782], [4.869, 7.239, 5.604], [3.209, 9.818, 11.155], [10.0, 7.893, 5.49], [8.78, 8.806, 6.072], [1.284, 0.209, 9.713], [7.026, 10.352, 8.927], [7.19, 4.052, 11.552], [0.123, 4.367, 11.306], [7.795, 8.73, 13.49], [1.672, 3.882, 10.937], [5.224, 0.85, 6.944], [3.758, 9.966, 8.629], [8.775, 2.992, 16.551], [4.085, 4.873, 10.555], [0.204, 5.249, 5.135], [0.657, 6.54, 7.372], [2.536, 9.672, 9.682], [5.748, 2.313, 6.422], [9.569, 3.753, 10.284], [6.059, 7.786, 18.015], [0.332, 5.892, 20.119], [7.898, 2.406, 23.86], [6.264, 9.374, 20.174], [10.183, 7.79, 19.669], [3.43, 5.544, 17.255], [4.906, 7.794, 19.645], [5.342, 5.192, 17.618], [0.454, 1.44, 14.51], [2.648, 5.91, 23.854], [7.539, 9.254, 18.116], [10.34, 2.408, 23.803], [9.069, 2.116, 19.672], [7.9, 5.904, 23.855], [2.641, 9.409, 23.857], [10.293, 7.661, 21.846], [9.044, 7.657, 23.433], [2.84, 3.688, 16.511], [6.458, 9.405, 22.332], [6.337, 2.191, 20.059], [9.045, 0.654, 23.435], [0.641, 8.005, 17.987], [7.571, 4.152, 22.043], [5.744, 0.027, 17.993], [3.676, 2.101, 19.598], [3.792, 0.657, 23.433], [5.044, 0.656, 21.848], [7.573, 0.653, 22.047], [2.266, 2.65, 18.23], [5.044, 7.655, 21.846], [3.792, 7.658, 23.43], [3.794, 4.158, 23.434], [10.431, 0.635, 19.745], [2.962, 4.482, 18.943], [9.9, 9.629, 14.954], [1.208, 5.91, 22.327], [7.201, 5.992, 18.094], [6.006, 6.018, 20.095], [6.458, 5.904, 22.332], [7.572, 7.657, 22.045], [5.044, 4.156, 21.85], [10.295, 0.657, 21.847], [8.172, 0.608, 17.346], [10.341, 5.909, 23.8], [1.397, 9.856, 14.433], [9.07, 9.698, 19.412], [0.992, 2.573, 20.139], [2.322, 7.661, 22.038], [2.323, 0.66, 22.041], [1.024, 9.365, 20.209], [6.457, 2.403, 22.333], [7.683, 2.36, 18.246], [1.205, 9.41, 22.328], [8.383, 7.405, 18.893], [4.911, 0.574, 19.833], [10.336, 9.41, 23.802], [1.208, 2.409, 22.33], [2.647, 2.409, 23.858], [9.525, 7.131, 14.202], [3.657, 9.544, 19.551], [3.32, 7.308, 18.445], [8.668, 5.561, 16.816], [5.083, 9.405, 23.8], [9.045, 4.154, 23.43], [5.089, 2.405, 23.806], [5.09, 5.909, 23.806], [7.893, 9.406, 23.865], [2.323, 4.159, 22.043], [3.556, 1.322, 17.119], [10.006, 4.055, 19.781], [10.294, 4.155, 21.844], [2.155, 9.201, 18.091], [4.019, 2.009, 11.582], [4.517, 8.059, 13.993], [1.768, 7.992, 13.86], [2.987, 6.622, 15.679], [5.301, 0.683, 15.41], [7.604, 1.239, 13.846], [10.394, 5.926, 11.718], [5.859, 2.521, 17.369], [6.367, 2.241, 12.504], [5.943, 9.584, 14.089], [0.246, 3.947, 17.9], [5.033, 3.215, 13.848], [1.238, 0.702, 18.239], [8.998, 7.807, 11.748], [4.99, 3.978, 19.606], [3.712, 4.087, 12.419], [0.659, 5.858, 13.849], [8.948, 1.146, 15.331], [2.214, 9.62, 16.136], [3.56, 2.246, 14.984]]}, "structure_after_r2SCAN": {"cell_angstrom": [10.5, 10.5, 29.0], "elements": "Si Si O O O O Si Si O Si Si Si O O Si O O O O O Si Si Si O Si Si O O Si Si O Si O O O O O Si Si O O O O O O O O O O O Si O Si O O O Si O O O Si O O O O O O O O Si Si O O O O O Hf Hf Hf O O O Hf O O O O O Hf O Hf O Hf O O O O Hf O O Hf O Hf Hf Hf O O Hf Hf O Hf O O O O O Hf O O O O O Hf Hf Hf O Hf O Hf O O O O O O Hf O O O O O Hf O Hf O O O O O O O O Lu Lu O O O Gd Gd Lu Lu Lu O Lu", "tags": "11101110100010000010101010011111000100001110011001001010010111100110010111211111121212222121212112221222111211222212111221212112221111222222112111111111111111111111", "positions_angstrom": [[0.183, 0.228, 10.875], [8.137, 1.02, 9.1], [1.824, 5.697, 9.4], [2.651, 1.291, 7.131], [10.488, 9.359, 11.71], [3.077, 5.782, 13.271], [3.954, 0.441, 12.059], [8.625, 1.405, 6.021], [0.444, 4.517, 15.354], [2.862, 2.906, 7.061], [1.826, 6.92, 8.414], [10.411, 3.842, 5.972], [3.125, 0.342, 13.536], [6.499, 3.457, 7.294], [7.624, 4.631, 7.339], [4.256, 3.054, 6.14], [7.015, 5.874, 6.515], [8.949, 10.359, 5.599], [5.523, 0.071, 12.354], [7.37, 8.236, 5.473], [0.96, 2.318, 13.196], [3.783, 0.12, 7.168], [2.81, 4.5, 9.789], [3.461, 9.398, 6.137], [3.431, 7.118, 14.146], [7.291, 8.768, 8.679], [8.755, 1.414, 7.664], [8.146, 8.418, 16.212], [9.977, 4.232, 16.558], [7.948, 3.851, 10.149], [8.242, 4.198, 19.003], [5.374, 0.998, 16.904], [2.096, 7.242, 5.268], [6.136, 8.044, 7.789], [7.091, 1.838, 5.535], [2.389, 2.979, 13.534], [9.135, 4.276, 6.884], [0.604, 6.722, 5.755], [6.324, 7.329, 6.326], [3.176, 3.6, 8.52], [0.734, 1.358, 11.918], [9.277, 0.614, 10.173], [7.416, 2.322, 9.759], [7.843, 4.937, 8.902], [9.776, 2.42, 5.389], [7.72, 8.095, 10.082], [1.78, 8.261, 9.33], [1.421, 3.504, 6.554], [3.222, 7.095, 7.591], [10.538, 3.641, 12.83], [3.409, 7.758, 6.113], [8.639, 8.682, 7.72], [8.995, 8.295, 14.817], [4.869, 7.239, 5.604], [3.245, 9.792, 11.143], [10.0, 7.893, 5.49], [8.78, 8.806, 6.072], [1.305, 0.202, 9.694], [7.026, 10.352, 8.927], [7.234, 4.023, 11.57], [0.194, 4.32, 11.305], [7.952, 8.565, 13.568], [1.742, 3.854, 10.927], [5.224, 0.85, 6.944], [3.758, 9.966, 8.629], [9.026, 2.861, 16.49], [4.14, 4.873, 10.537], [0.204, 5.249, 5.135], [0.657, 6.54, 7.372], [2.55, 9.66, 9.677], [5.748, 2.313, 6.422], [9.596, 3.743, 10.301], [6.297, 7.683, 18.02], [0.556, 5.752, 20.108], [8.101, 2.268, 23.832], [6.469, 9.25, 20.176], [10.407, 7.652, 19.647], [3.654, 5.432, 17.225], [5.131, 7.674, 19.62], [5.568, 5.114, 17.582], [0.612, 1.381, 14.494], [2.851, 5.773, 23.826], [7.77, 9.141, 18.092], [10.543, 2.271, 23.775], [9.312, 1.976, 19.58], [8.103, 5.767, 23.827], [2.844, 9.272, 23.83], [10.496, 7.524, 21.818], [9.248, 7.52, 23.405], [3.078, 3.578, 16.485], [6.661, 9.268, 22.305], [6.574, 2.028, 20.056], [9.248, 0.517, 23.407], [0.892, 7.836, 17.99], [7.774, 4.015, 22.015], [5.968, -0.089, 17.97], [3.901, 1.955, 19.552], [3.995, 0.519, 23.405], [5.247, 0.518, 21.82], [7.776, 0.516, 22.019], [2.501, 2.531, 18.197], [5.247, 7.517, 21.818], [3.995, 7.521, 23.402], [3.997, 4.02, 23.407], [10.673, 0.509, 19.725], [3.186, 4.348, 18.904], [10.066, 9.557, 14.912], [1.411, 5.773, 22.299], [7.44, 5.892, 18.071], [6.251, 5.91, 20.086], [6.661, 5.767, 22.304], [7.775, 7.519, 22.017], [5.247, 4.018, 21.822], [10.498, 0.519, 21.819], [8.366, 0.489, 17.262], [10.544, 5.772, 23.772], [1.567, 9.77, 14.432], [9.328, 9.583, 19.338], [1.204, 2.441, 20.132], [2.525, 7.523, 22.011], [2.526, 0.522, 22.014], [1.245, 9.229, 20.194], [6.66, 2.265, 22.305], [7.934, 2.235, 18.172], [1.408, 9.273, 22.3], [8.614, 7.275, 18.899], [5.142, 0.451, 19.813], [10.539, 9.273, 23.774], [1.412, 2.271, 22.302], [2.85, 2.272, 23.831], [9.782, 7.021, 14.264], [3.896, 9.422, 19.501], [3.562, 7.178, 18.432], [8.89, 5.419, 16.81], [5.286, 9.268, 23.772], [9.248, 4.016, 23.402], [5.292, 2.268, 23.779], [5.294, 5.772, 23.778], [8.096, 9.268, 23.838], [2.526, 4.021, 22.015], [3.773, 1.22, 17.076], [10.22, 3.921, 19.749], [10.498, 4.017, 21.817], [2.379, 9.062, 18.079], [4.142, 1.956, 11.547], [4.733, 8.009, 13.937], [1.987, 7.93, 13.865], [3.29, 6.555, 15.671], [5.501, 0.566, 15.38], [7.742, 1.079, 13.768], [10.499, 5.878, 11.725], [6.081, 2.398, 17.374], [6.513, 2.141, 12.453], [6.134, 9.551, 14.001], [0.465, 3.811, 17.878], [5.193, 3.091, 13.794], [1.481, 0.573, 18.24], [9.058, 7.725, 11.719], [5.25, 3.846, 19.547], [3.883, 4.013, 12.373], [0.864, 5.782, 13.798], [9.109, 1.032, 15.249], [2.368, 9.525, 16.138], [3.752, 2.149, 14.939]]}, "run_times": ["melt and quench of 2 cells with the learned potential PET-MAD, 64 runs (164 atoms): 4,223 to 5,994 s each on 4 vCPUs (AMD EPYC).", "r²SCAN relaxation in VASP, 128 runs (164 atoms): 2,207 to 19,687 s each on 16 vCPUs (AMD EPYC, Intel Xeon).", "HSE06 single point in VASP, 4 runs (164 atoms): 1,446 to 2,193 s each on 16 vCPUs (AMD EPYC)."]}